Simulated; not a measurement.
{"formula": "Nd3Te4", "space_group": "I-43d", "property": "a lanthanide's 4f levels, the gap with them, and whether a valence holds", "method": {"name": "r²SCAN+U on the 4f shell, starting from the crystal as relaxed in r²SCAN+rVV10", "program": "our DFT code", "settings": {"U": 5, "valence": 3}, "run_in": "r²SCAN+U, with Nd³⁺ and U = 5 eV", "in_general": "The crystal is recalculated, unmoved, with U on the 4f electrons, their spins usually parallel, without spin–orbit coupling or multiplets. Gaps are mostly too narrow: at U = 5 eV, EuO gets 0.3 eV in its measured cell, against 0.9 measured (Steeneken, arXiv:1203.6771), and less if relaxed without U. Trivalent ions' 4f levels lie too low against anions' states (empty ones by 1.5–2.5 eV in four oxides), widening Ce³⁺'s gaps. Our DFT code or VASP gives the states and their weights on the 4f shell, and our own scripts steer the shell to its valence and read the levels from those weights.", "caveats": ["Our PAW files hold the 4f electrons of Nd in the core, as those of a trivalent ion, so its 4f moments and levels are left out unless a method treats that shell by name."]}, "values": {"band_gap_with_the_4f_electrons_by_r²SCAN+U_in_eV": null, "position_of_the_highest_filled_4f_level_by_r²SCAN+U_in_eV": null, "position_of_the_lowest_empty_4f_level_by_r²SCAN+U_in_eV": null, "whether_the_4f_shell_keeps_its_valence_in_r²SCAN+U": false}, "structure": {"cell": {"a": 9.501}, "sites": [["Nd", "12a", 0.375, 0, 0.25], ["Te", "16c", 0.0743, 0.0743, 0.0743]], "relaxed_in": "r²SCAN+rVV10", "starting_structure": "a measured one from the Crystallography Open Database"}, "notes_on_the_results": {"notes": ["4f levels: our DFT code calculated the crystal again in r²SCAN+U, with U − J = 5 eV on Nd's 4f electrons, which are in the valence, without spin–orbit coupling and without moving an atom. It started Nd as Nd³⁺, 4f³, with all 4f spins parallel.", "The shell doesn't keep that count: it gains electrons. It ends with 3.39 electrons an atom, and no levels or gap are given for this valence. That need not happen in the real crystal, since this method binds 4f electrons too strongly, and does the same in Sm metal, which is trivalent.", "Warning: what follows is for the state that it ended in, and doesn't count as a result. Band gap with the 4f electrons: 0.60 eV, from states that are 74% 4f to states that are 9% 4f. Between the states that are less than half 4f, it is about 1.3 eV."]}, "run_times": {"this_calculation": ["Our DFT code, r²SCAN+U ground state, after a search of 4f occupations in PBEsol+U, unfinished (14 atoms, 32 k-points, spin-polarised): 55 min on 16 vCPUs (AMD EPYC).", "Our DFT code, r²SCAN+U ground state and band edges, after a search of 4f occupations in PBEsol+U (14 atoms, 32 k-points, spin-polarised): 59 min on 32 vCPUs (Intel Xeon).", "Together these used 46 vCPU-hours."]}}